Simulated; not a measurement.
{"formula": "TaBO4", "space_group": "I4_1/amd", "property": "quasiparticle band gap", "method": {"name": "G₀W₀ from r²SCAN, without phonons or spin–orbit coupling, but for the values that name the coupling", "program": "dft", "known_error": "In our tests on 47 oxides of early transition metals, G₀W₀ from r²SCAN was nearly always too wide: by 0.3 eV on average against ten band gaps, and by 1.2 against 37 edges of absorption. With Ti, V or Cr that is probably partly because our basis is incomplete."}, "notes": ["For the gap with spin–orbit coupling, each band edge is moved as the coupling moves it in r²SCAN.", "Excitons absorb light below this gap: by some tens of meV in a covalent semiconductor, by up to several tenths of an eV in an oxide, and by 1 to 4 eV where molecular ions or separate groups, such as NO₂⁻ or VO₄³⁻, hold them.", "The DFT code gives the quasiparticle levels, and our own scripts extrapolate them in plane waves and k-points and interpolate them onto a denser mesh of k-points.", "Coordinates of k are in the reciprocal axes of the conventional cell."], "structure": {"origin_choice": 2, "cell": {"a": 6.223, "c": 5.481}, "sites": [["Ta", "4a", 0, 0.75, 0.125], ["B", "4b", 0, 0.25, 0.375], ["O", "16h", 0, 0.0715, 0.1997]], "relaxed_in": "r²SCAN", "starting_structure": "a measured one from the Crystallography Open Database"}, "values": {"band_gap_eV": 5.62, "gap_type": "indirect, but nearly direct", "valence_top_at": "Γ", "conduction_bottom_at": "near k = (0.17, 0.17, 0)", "least_direct_gap_eV": 5.66, "least_direct_gap_at": "Γ", "numerical_error_eV": 0.06, "quasiparticle_weight_at_valence_top": 0.77, "quasiparticle_weight_at_conduction_bottom": 0.81, "gap_between_the_same_states_in_r²SCAN_eV": 4.06, "gap_between_the_same_states_with_bare_exchange_eV": 15.0, "band_gap_with_spin_orbit_eV": 5.62, "least_direct_gap_with_spin_orbit_eV": 5.66}, "ground_state": {"method": "r²SCAN", "program": "dft", "energy_above_hull_meV_per_atom": 0, "band_gap_eV": 4.04, "band_gap_with_spin_orbit_eV": 4.04, "magnetic_order": "none"}, "notes_on_the_results": {"notes": ["At their nearest, the two edges' k-points lie 0.24 Å⁻¹ apart.", "Other k-points, in another valley or along a flat band, lie so near an edge in energy that whether the gap is direct is too close to tell. Taken at face value, the valence band is about as high at a point near k = (0, 0, 0.22) as at Γ, and the conduction band is 0.03 eV higher at a point near k = (0.25, 0.25, 0.25) than at a point near k = (0.17, 0.17, 0).", "On 64 k-points, with the screening and the empty bands cut off at 100 eV, G₀W₀'s gap is an unconverged 5.28 eV. Extrapolating the mesh, from 32 and 64 points, changes that by 0.00 eV. Extrapolating the basis, by runs with harder PAW files and cutoffs of up to 400 eV on a coarser mesh, and by a remainder that is fitted to higher cutoffs in small cells, changes it by +0.35 eV. An edge lies between the mesh's points, where the correction is interpolated. The numerical error is about ±0.06 eV, mostly from the basis.", "Spin–orbit coupling changes r²SCAN's gap by under 0.02 eV."]}, "run_times": {"this_property": ["G₀W₀@r²SCAN quasiparticle energies with their ground state, 5 runs (12 atoms): from 14 s (4 k-points, 281 bands, 100 eV screening cutoff) to 79 s (4×4×4 k-mesh, 281 bands, 100 eV screening cutoff) on 4 vCPUs (Intel Xeon), summing to 3.9 min.", "G₀W₀@r²SCAN quasiparticle energies with their ground state (12 atoms, 4 k-points, 1,982 bands, 400 eV screening cutoff): 64 s on 16 vCPUs (Intel Xeon).", "r²SCAN+SOC single point with band energies (12 atoms, 5×5×5 k-mesh, with a search for the band edges over many further k-points): 7 s on 16 vCPUs (AMD EPYC).", "r²SCAN single point with band energies (12 atoms, 5×5×5 k-mesh, bands at 2 k-points): 9 s on 4 vCPUs (Intel Xeon Platinum 8488C).", "Together these used 35 vCPU-minutes."]}}